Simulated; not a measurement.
{"formula": "Mn3Fe2Sn(PO4)6", "space_group": "P1", "property": "orbital make-up of the electronic states", "method": {"name": "r²SCAN+U (U = 1.7 eV on Mn and 2.5 eV on Fe), with Löwdin's projections of the states", "program": "our DFT code", "known_error": "In our tests on eleven compounds of Cr to Ni, VASP's U, which acts on other orbitals than our DFT code's, gave the d states 1 to 9 points more of the valence edge, in one made the lowest empty state another band's, and moved the d states' centre up by up to 0.4 eV and the anion's p down by up to 0.6 in the five where those were compared, while another choice of orbitals often changes a share by 10 to 60% of itself."}, "notes": ["Our DFT code projects the states on free atoms' orbitals, made orthogonal by Löwdin's method, and our own script averages over energy, so counts and shares are approximate.", "A shell's centre is the mean energy of the middle 80% of its filled states, over all its element's atoms, and its marks are the means around their 10% and 90% points. Its count includes its share of the bonds, so a formally empty shell has one too.", "What a shell has below the lowest energy that is counted, as in the 2s bands of N, O and F, is left out, so its count can be short.", "Energies are from the valence-band top, and states are counted down to −12 eV, or −17 for Sn 5s. A shell may have gaps between its marks, so its centre is a mean and needn't be a level. Weight in a distant band can pull a mark far out, and the centre too.", "The U lowers the filled states of the shell that it acts on and raises the empty ones, so these figures depend on its size.", "The shares of the highest filled and the lowest empty state are means over any states that are degenerate with them. Those within 0.3 eV can differ, since a flatter band nearby can outweigh that state.", "The rest of the states lies in shells that aren't named, such as most elements' outer s, or in no orbital, as between the atoms. Most metals' empty p shells aren't projected on, so their neighbours' counts and shares take in part of that weight.", "These states are calculated without spin–orbit coupling, which would split Sn 5p.", "The remaining notes are on the crystal's structure and ground state.", "In our tests on oxides, the gap in r²SCAN with a U missed measured ones by 0.5 eV on average, and was about as often too wide as too narrow.", "r²SCAN+U can choose the wrong magnetic order, or give one to a crystal that really has none.", "With a U, an order of the d orbitals can distort a crystal far more than it really does."], "caution": "The crystal's structure or ground state is in some doubt; see the notes after the results.", "values": {"filled_shells": {"Mn 3d": {"electrons_per_atom": 4.8, "centre_eV": -4.4, "lower_mark_eV": -7.4, "upper_mark_eV": -1.3}, "Fe 3d": {"electrons_per_atom": 6.1, "centre_eV": -3.29, "lower_mark_eV": -5.9, "upper_mark_eV": -0.3}, "Sn 5s": {"electrons_per_atom": 0.6, "centre_eV": -9.55, "lower_mark_eV": -10.9, "upper_mark_eV": -4.9}, "Sn 5p": {"electrons_per_atom": 0.9, "centre_eV": -7.02, "lower_mark_eV": -9.8, "upper_mark_eV": -3.7}, "P 3p": {"electrons_per_atom": 1.0, "centre_eV": -6.27, "lower_mark_eV": -8.0, "upper_mark_eV": -3.3}, "O 2p": {"electrons_per_atom": 5.1, "centre_eV": -4.08, "lower_mark_eV": -8.0, "upper_mark_eV": -1.6}}, "shares_within_0.3_eV_of_the_valence_band_top_percent": {"Fe 3d": 61, "O 2p": 20, "Mn 3d": 15, "the rest": 3}, "shares_within_0.3_eV_of_the_conduction_band_bottom_percent": {"Mn 3d": 53, "O 2p": 34, "P 3p": 2, "Sn 5s": 1, "the rest": 10}, "shares_of_the_highest_filled_state_percent": {"Fe 3d": 92, "O 2p": 5, "the rest": 2}, "shares_of_the_lowest_empty_state_percent": {"Mn 3d": 54, "O 2p": 31, "P 3p": 2, "Sn 5s": 2, "the rest": 11}, "other_spins_edge_below_the_valence_band_top_eV": 0.01, "other_spins_edge_above_the_conduction_band_bottom_eV": 0.56, "top_and_bottom_have_opposite_spins": false}, "structure": {"cell": {"a": 8.415, "b": 8.421, "c": 8.567, "alpha": 118.83, "beta": 91.11, "gamma": 119.28}, "sites": [["Mn", "1a", 0, 0, 0], ["Mn", "1a", 0.2066, 0.5685, 0.7865], ["Mn", "1a", 0.4878, 0.9919, 0.5016], ["Fe", "1a", 0.3553, 0.2852, 0.6463], ["Fe", "1a", 0.8517, 0.2703, 0.1368], ["Sn", "1a", 0.708, 0.5683, 0.2863], ["P", "1a", 0.1024, 0.779, 0.5989], ["P", "1a", 0.3007, 0.4837, 0.0912], ["P", "1a", 0.3891, 0.065, 0.1806], ["P", "1a", 0.5964, 0.7832, 0.6908], ["P", "1a", 0.8154, 0.5042, 0.8973], ["P", "1a", 0.8917, 0.0899, 0.4058], ["O", "1a", 0.0303, 0.8888, 0.742], ["O", "1a", 0.0938, 0.2675, 0.5678], ["O", "1a", 0.1045, 0.2952, 0.0673], ["O", "1a", 0.1674, 0.6575, 0.639], ["O", "1a", 0.2423, 0.1096, 0.1489], ["O", "1a", 0.2662, 0.959, 0.5805], ["O", "1a", 0.2836, 0.4568, 0.897], ["O", "1a", 0.3394, 0.6947, 0.2505], ["O", "1a", 0.346, 0.845, 0.0178], ["O", "1a", 0.4041, 0.0932, 0.3733], ["O", "1a", 0.4316, 0.6047, 0.7117], ["O", "1a", 0.4618, 0.451, 0.1122], ["O", "1a", 0.54, 0.9124, 0.6589], ["O", "1a", 0.5915, 0.2435, 0.1983], ["O", "1a", 0.6173, 0.3444, 0.743], ["O", "1a", 0.6423, 0.6481, 0.526], ["O", "1a", 0.7324, 0.1038, 0.474], ["O", "1a", 0.7629, 0.9519, 0.8809], ["O", "1a", 0.8007, 0.4548, 0.0533], ["O", "1a", 0.8674, 0.8738, 0.3465], ["O", "1a", 0.8712, 0.7364, 0.9847], ["O", "1a", 0.9038, 0.1278, 0.2485], ["O", "1a", 0.9424, 0.5938, 0.3997], ["O", "1a", 0.9697, 0.4713, 0.8256]], "relaxed_in": "r²SCAN+U (U = 1.7 eV on Mn and 2.5 eV on Fe)", "starting_structure": "a calculated one from the Alexandria database"}, "ground_state": {"method": "r²SCAN+U", "program": "our DFT code", "energy_above_hull_meV_per_atom": 70, "magnetic_order": "ferrimagnetic", "kind_of_order_is_decided_in_this_method": false}, "notes_on_the_results": {"notes": ["The remaining notes are on the crystal's structure and ground state.", "The crystal's relaxation began in space group R3 with 36 atoms in the primitive cell, and didn't keep that symmetry.", "The magnetic order is undecided, since the lowest states are too close to rank with confidence.", "The electrons with a U may settle in several states, and this is the lowest that a search found in this cell."]}, "run_times": {"this_property": ["Our DFT code, r²SCAN+U single point with density of states (36 atoms, 100 k-points, 576-point k-mesh for the density of states, spin-polarised): 12 min on 16 vCPUs (AMD EPYC)."]}}